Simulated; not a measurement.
{"formula": "RbTlSnI4", "space_group": "I4mm", "property": "spin–orbit splittings at the band edges", "method": {"name": "r²SCAN with spin–orbit coupling", "program": "dft", "known_error": "In our tests on 11 semiconductors with no atom heavier than tellurium, r²SCAN's split-off energies were typically 5% under the measured ones (in Carrier and Wei, arXiv:cond-mat/0403409), while its gaps are usually too narrow, and its spin splittings have had only one test against measurement (Sakano et al., arXiv:1205.3005)."}, "notes": ["The bands, and so the gap, were made self-consistent with spin–orbit coupling, with no atom moved.", "Coordinates of k are in the reciprocal axes of the conventional cell.", "The remaining notes are on the crystal's structure and ground state.", "Without spin–orbit coupling, the gap in r²SCAN+rVV10 of a halide of Tl or Pb is typically about 10% too narrow.", "With spin–orbit coupling a gap in r²SCAN+rVV10 is usually too narrow, so it needn't be nearer the real one than the gap without."], "values": {"r²SCAN_gap_without_the_coupling_eV": 0.91, "r²SCAN_gap_with_the_coupling_eV": 0.71, "valence_top_at": "near k = (0.5, 0.49, 0.45)", "conduction_bottom_at": "near k = (0.5, 0.49, 0.01)", "valence_spin_splitting_meV": 7, "conduction_spin_splitting_meV": 6, "conduction_spin_splitting_coefficient_α_eV_Å": 0.54}, "structure": {"cell": {"a": 6.074, "c": 17.765}, "sites": [["Rb", "2a", 0, 0, 0], ["Tl", "2a", 0, 0, 0.2678], ["Sn", "2a", 0, 0, 0.6332], ["I", "2a", 0, 0, 0.4501], ["I", "2a", 0, 0, 0.8027], ["I", "4b", 0, 0.5, 0.133]], "relaxed_in": "r²SCAN+rVV10", "starting_structure": "a calculated one from the Alexandria database"}, "ground_state": {"method": "r²SCAN+rVV10", "program": "dft", "energy_above_hull_meV_per_atom": 94, "magnetic_order": "none"}, "notes_on_the_results": {"notes": ["Without the coupling, neither edge is a threefold level that lies clear of the other bands, so no split-off energy is given.", "Spins at the valence edge: the band's two branches lie 7.4 meV apart. The edge lies 0.158 Å⁻¹ from the zone-boundary point k = (0.5, 0.5, 0), where time reversal makes them meet, and 11 meV higher than the band there. That is more than the splitting, so the edge has been moved by something else, and no linear coefficient describes it. Close to that point the band's branches part by 2αk, with α of 0.76 eV Å along [1 1 0], 0.26 along [1 −1 0], and next to nothing at right angles to both, which doesn't count as the edge's.", "Spins at the conduction edge: the band's two branches lie 5.6 meV apart. The edge lies 0.007 Å⁻¹ from the zone-boundary point k = (0.5, 0.5, 0), where time reversal makes them meet, and 1.3 meV lower than the band there. Near that point they part by 2αk, with a linear coefficient α of 0.54 eV Å along [1 1 0], 0.49 along [1 −1 0], and next to nothing at right angles to both. The edge's offset is partly in a direction with less splitting, and parts the levels only as 0.005 Å⁻¹ would at the largest α. The spins turn the opposite way to k as k goes round the point, in Dresselhaus's pattern. Their component along any one axis makes up at most 61% of their squared length, with each direction of k weighted by its splitting squared. The points that are equivalent to it, or nearly, have other axes, and over them all the share is 50%. Rashba's pattern makes up 1% of the spins' squared length, with the same weights."]}, "run_times": {"this_property": ["r²SCAN single point, 2 runs (7 atoms): 14 s (32 k-points) and 17 s (147 k-points) on 4 vCPUs (Intel Xeon).", "r²SCAN single point with band energies, 4 runs (7 atoms, 32 k-points): from 17 s (bands at 5 k-points) to 34 s (bands at 40 k-points) on 4 vCPUs (Intel Xeon), summing to 96 s.", "r²SCAN+SOC single point with band energies (7 atoms, 32 k-points, with a search for the band edges over many further k-points): 79 s on 16 vCPUs (Intel Xeon).", "Together these used 30 vCPU-minutes."]}}